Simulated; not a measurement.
{"formula": "Ti4Ir3Pd", "space_group": "Pmma", "property": "relaxed structure and formation energy", "method": {"name": "r²SCAN", "program": "dft", "known_error": "On alloys and other crystals with few anions or none in our tests, it missed measured formation enthalpies by 0.05 eV per atom and volumes by 1.5% on average. Its competing phases and elements may have used any of our builds. Put on one zero, their energies agreed within 0.13 meV per atom in nine of ten, but about one magnetic run in fifty ended in another state."}, "notes": ["A learned potential took the relaxation's first steps, and DFT finished it. No distortion of lower symmetry was looked for, except any that an order of spins or orbitals brings, so the crystal may be unstable against one.", "The values with spin–orbit coupling rest on a further run, with no atom moved. All the others leave it out.", "The hull is built from a list of measured and predicted phases of these elements, in the same method. Most of those were relaxed by a learned potential and then loosely by DFT, which in a few left the potential's cell as it was.", "In our tests the cohesive energies of 22 transition metals missed by 0.4 eV per atom on average, and a compound carries its elements' errors in proportion.", "The states at the Fermi level are averaged over about 0.1 eV.", "A label such as Ti1 counts that element's sites, in the structure's order.", "The formation energy is relative to ω-Ti (lower in r²SCAN than its usual form), fcc Ir and fcc Pd (ferromagnetic in r²SCAN, unlike the real metal; the moments lower that metal by about 10 meV per Pd atom).", "Our list of phases has no other structure of this formula, so none was compared."], "structure": {"cell": {"a": 8.992, "b": 5.796, "c": 4.617}, "sites": [["Ti", "4g", 0, 0.2452, 0], ["Ti", "4k", 0.25, 0.2468, 0.4264], ["Ir", "2c", 0, 0, 0.5], ["Ir", "2e", 0.25, 0, 0.9058], ["Ir", "2f", 0.25, 0.5, 0.9237], ["Pd", "2d", 0, 0.5, 0.5]], "relaxed_in": "r²SCAN", "before_relaxation": {"source": "a calculated one from the Alexandria database", "space_group": "Pmma", "cell": {"a": 9.06, "b": 5.792, "c": 4.649}, "sites": [["Ti", "4g", 0, 0.2454, 0], ["Ti", "4k", 0.25, 0.2466, 0.4198], ["Ir", "2c", 0, 0, 0.5], ["Ir", "2e", 0.25, 0, 0.9036], ["Ir", "2f", 0.25, 0.5, 0.9195], ["Pd", "2d", 0, 0.5, 0.5]]}}, "values": {"formation_energy_eV_per_atom": -0.829, "energy_above_hull_meV_per_atom": 37, "cohesive_energy_eV_per_atom": 6.36, "band_gap_eV": 0.0, "states_at_fermi_level_per_eV_per_atom": 0.83, "unenhanced_sommerfeld_coefficient_mJ_per_K2_per_mol_of_atoms": 1.97, "density_g_per_cm3": 12.07, "volume_Å3_per_atom": 15.04, "magnetic_order": "none", "formation_energy_with_spin_orbit_eV_per_atom": -0.827, "band_gap_with_spin_orbit_eV": 0.0, "states_at_fermi_level_with_spin_orbit_per_eV_per_atom": 0.83, "dimensions_of_bonding": 3, "is_polar": false, "nearest_neighbours_Å": {"Ti–Ir": 2.64, "Ti–Pd": 2.71}, "neighbours": {"Ti1": "6 Ir (2 at 2.69 and 4 at 2.71 Å), 2 Pd at 2.74 Å and 6 Ti (4 at 2.84 to 2.99 and 2 at 3.47 Å)", "Ti2": "6 Ir at 2.64 to 2.80 Å, 2 Pd at 2.71 Å and 6 Ti (4 at 2.86 to 2.99 and 2 at 3.47 Å)", "Ir1": "8 Ti (4 at 2.69 and 4 at 2.71 Å), 2 Pd at 2.90 Å and 2 Ir at 2.93 Å [cuboctahedron]", "Ir2": "8 Ti (2 at 2.64, 4 at 2.69 and 2 at 2.80 Å) and 4 Ir (2 at 2.90 and 2 at 2.93 Å) [anticuboctahedron]", "Ir3": "8 Ti (4 at 2.71, 2 at 2.73 and 2 at 2.75 Å), 2 Ir at 2.90 Å and 2 Pd at 2.98 Å [anticuboctahedron]", "Pd": "8 Ti (4 at 2.71 and 4 at 2.74 Å) and 4 Ir (2 at 2.90 and 2 at 2.98 Å) [cuboctahedron]"}, "lowest_mixture_of_other_formulas": [{"formula": "TiIr", "space_group": "Cmmm", "share_of_atoms": 0.625, "formation_energy_eV_per_atom": -0.957, "structure_is_from": "OQMD"}, {"formula": "Ti2Ir", "space_group": "I4/mmm", "share_of_atoms": 0.188, "formation_energy_eV_per_atom": -0.781, "structure_is_by_analogy": true}, {"formula": "TiPd2", "space_group": "Immm", "share_of_atoms": 0.188, "formation_energy_eV_per_atom": -0.649, "structure_is_from": "the Materials Project"}], "energy_above_that_mixture_meV_per_atom": 37}, "notes_on_the_results": {"notes": ["No lower state came from starting with parallel or opposed spins. The first, coarse run had moments, which died in the relaxation."]}, "run_times": {"relaxation_and_ground_state": ["The learned potential PET-MAD, first guess at the structure, which DFT may not use (16 atoms): 9 s on 4 vCPUs (AMD EPYC).", "r²SCAN single point, 18 runs (16 atoms): from 17 s (144 k-points, light settings) to 98 s (120 k-points, spin-polarised, light settings) on 4 vCPUs, summing to 17 min.", "r²SCAN single point, 3 runs: from 15 s (16 atoms, 378 k-points) to 34 s (32 atoms, 72 k-points, spin-polarised, light settings) on 16 vCPUs (AMD EPYC), summing to 71 s.", "r²SCAN relaxation, 2 runs (16 atoms, 180 k-points, spin-polarised, 6 steps): 39 to 42 s each on 16 vCPUs (AMD EPYC).", "r²SCAN single point with band energies (16 atoms, 180 k-points, bands at 170 k-points): 24 s on 16 vCPUs (AMD EPYC).", "r²SCAN single point with density of states (16 atoms, 108 k-points, 864-point k-mesh for the density of states): 18 s on 16 vCPUs (AMD EPYC).", "r²SCAN+SOC single point with density of states (16 atoms, 108 k-points, 864-point k-mesh for the density of states): 65 s on 16 vCPUs (AMD EPYC).", "Together these used 2.3 vCPU-hours."]}}